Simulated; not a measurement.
{"formula": "Ba3NSe", "space_group": "C2/c", "property": "Bader charges", "method": {"name": "r²SCAN+rVV10, with Bader's analysis of the density", "program": "our DFT code", "known_error": "In our tests on over 100 crystals, our DFT code's and VASP's mean charges of an element differed by 0.01 e in the median, and by about 0.3 e at most, in perchlorates, where our DFT code's match a calculation with all the electrons."}, "notes": ["Sites are numbered by element in the order of the structure's list, and are given only where an element's atoms differ by 0.05 e or more.", "A Bader charge is not an oxidation state: in a salt it's usually smaller, and in an alloy it also counts how the atoms share the space.", "Our own script averages the atoms' charges, and gives any maximum of the density on a bond between two like atoms of a non-metal or metalloid to those atoms.", "Electrons between the atoms, as in an electride, count as an atom's unless the density has a maximum there."], "caution": "The crystal's structure or ground state is in some doubt; see the notes after the results.", "structure": {"cell": {"a": 15.347, "b": 12.457, "c": 7.583, "beta": 98.56}, "sites": [["Ba", "8f", 0.1318, 0.0832, 0.1263], ["Ba", "8f", 0.1447, 0.24, 0.5934], ["Ba", "8f", 0.164, 0.4466, 0.1657], ["N", "8f", 0.2374, 0.0777, 0.5253], ["Se", "4e", 0, 0.2934, 0.25], ["Se", "4e", 0, 0.9072, 0.25]], "relaxed_in": "r²SCAN+rVV10", "starting_structure": "a calculated one from the Alexandria database"}, "values": {"mean_charges_e": {"Ba": 1.18, "N": -1.84, "Se": -1.46}, "charges_of_unlike_sites_e": {"Ba1": 1.29, "Ba2": 1.19, "Ba3": 1.05, "Se1": -1.5, "Se2": -1.43}, "mean_basin_volumes_Å3": {"Ba": 35.1, "N": 22.4, "Se": 45.8}, "electrons_outside_the_atoms_per_formula_unit": 0.22}, "ground_state": {"method": "r²SCAN+rVV10", "program": "our DFT code", "energy_above_hull_meV_per_atom": 110, "magnetic_order": "none"}, "notes_on_the_results": {"notes": ["The density has maxima away from the nuclei, whose 0.22 electrons per formula unit belong to no atom.", "The basins leave out 3% of the cell, where the density is under 0.001 electrons per bohr³ or belongs to no atom.", "The remaining notes are on the crystal's structure and ground state.", "The ground state's bands, in r²SCAN+rVV10, touch or overlap only slightly, and that functional can close a real gap."]}, "run_times": {"this_property": ["Our DFT code, r²SCAN+rVV10 single point with Bader charges (20 atoms, 75 k-points): 26 s on 16 vCPUs (AMD EPYC)."]}}